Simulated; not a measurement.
{"molecule": "GaCl2(hmds)", "what": "The cross section and rate for the ionisation of (bis(trimethylsilyl)amido)dichlorogallium by electrons, with its polarisability, in the gas", "formula": "C6H18Cl2GaNSi2", "ligands": {"hmds": "bis(trimethylsilyl)amido"}, "about": "Each species is calculated as one molecule in vacuum, in its lowest form found. Molecules are chosen to fill series, and some have never been made.", "series": ["The ions of MCl2(hmds), in the gas", "The ions of Ga(hmds)X2, in the gas", "The ions of GaCl2X, in the gas"], "method": {"structure": "The lowest form found of the neutral, a singlet, from starts that the learned potential OrbMol-v2 proposed. It was relaxed in ωB97X-D3(BJ), in PySCF.", "cross_section": "The binary-encounter-Bethe (BEB) model of Kim and Rudd (Phys. Rev. A 50, 3954), a formula with no fitted constant, on the binding and kinetic energies of Hartree–Fock orbitals from PySCF 2.15.1. Those are in def2-TZVP. The level with the largest share (96%) of the orbital that ωB97X-D3(BJ)'s ion lacks is moved to ωB97M-V's vertical ionisation energy, as is any that lies above that, and the others keep Hartree–Fock's energies, which are often too deep. The rates depend strongly on those levels, so they're rougher than the peak. It's the total over all the ions that a collision gives, but leaves out excitation followed by autoionisation. Orbitals of like energies are listed together. Atoms beyond Ne have that basis uncontracted, and SBKJC core potentials, after Huo and Kim (Chem. Phys. Lett. 319, 576). Ionisation from those cores is left out.", "on_G₀W₀'s_levels": "The same sum, on ωB97X-D3(BJ)'s orbitals in that basis, with their binding energies from PySCF's G₀W₀ (density-fitted, by analytic continuation), and with no level moved. Each estimates a band of the photoelectron spectrum, without spin–orbit coupling, though beyond about 20 eV a real band often breaks up into satellites. Levels that DFT puts deeper than 40 eV only keep DFT's energies, and are marked so. A level's make-up is Löwdin's, in the free atoms' orbitals.", "dipole_and_polarisability": "ωB97M-V without its VV10 term, in PySCF, with all electrons in x2c-TZVPPall and diffuse functions. The polarisability is the electronic part alone, from the dipole in small static fields."}, "checks_against_measurements": ["On 13 measured peak cross sections of main-group molecules (etchants, CO2 and halides of Si, Ga, Ge and Sn), BEB on Hartree–Fock's levels is off by a mean of 1.54 Å² (20.6%), and it misses the limits that were set beforehand (20% in values, 50% in their differences, and 85% of those with the right sign). Its mean signed error is -9.8%, and its largest is 3.71 Å². Its differences between related molecules are 38% off, and 10 of the 11 that are clearly not zero have the right sign. On those 13, BEB on G₀W₀'s levels is off by 22.7%, and misses the limits too. On 7 more (alcohols, oxides of nitrogen and C2H2), which are too few to judge, the two are off by 12.5% and 20.6%, or 16.1% and 19.5% with a rough value for SiMe4.", "The rates, and the cross sections away from the peak, aren't checked.", "On 240 measured photoelectron bands up to 20 eV, of 50 small closed-shell molecules with no metal (matched in order), G₀W₀ is off by a mean of 0.24 eV (1.6%) and at most 1.0 eV, which passes the limit of 3% that was set beforehand. On 58 measured first bands of closed shells, many with heavy atoms, G₀W₀ is off by a mean of 0.15 eV (1.3%) and at most 0.5 eV, which passes the limit of 3% that was set beforehand. Radicals' aren't checked.", "On 16 measured polarisabilities (of hydrides, halides, three metallocenes and OsO4), ωB97M-V is off by a mean of 0.31 Å³ (3.6%), which passes the limit of 6% that was set beforehand, as do its trends. It had no case like this one, so this counts as unchecked."], "vertical_ionisation_energy_eV": {"ωB97M-V": 9.02, "PBE0-D3(BJ)": 8.68, "r²SCAN-D4": 8.49, "B2GP-PLYP-D3(BJ)": 9.05}, "Hartree–Fock_orbitals_[binding_eV,kinetic_eV,electrons]": [[10.5, 39.6, 2, "moved to the ionisation energy"], [11.6, 34.9, 2], [11.9, 29.5, 4], [12.4, 25.1, 4], [12.8, 27.1, 6], [13.4, 33.7, 2], [13.9, 26.8, 2], [13.9, 29.9, 2], [14.7, 26.4, 8], [15.0, 25.6, 4], [15.5, 24.5, 6], [15.8, 23.5, 6], [16.2, 22.7, 2], [17.5, 25.7, 2], [18.6, 26.2, 2], [25.3, 32.9, 8], [26.2, 34.2, 2], [26.6, 28.6, 2], [29.1, 33.5, 4], [30.1, 63.2, 2], [33.7, 339.3, 10], [124.7, 166.7, 6], [180.7, 88.5, 2], [305.0, 435.9, 12], [422.4, 601.9, 2]], "BEB_cross_section_Å²": {"10 eV": 0.145, "12 eV": 0.497, "15 eV": 3.02, "20 eV": 10.7, "30 eV": 21.7, "50 eV": 30.8, "70 eV": 32.7, "100 eV": 31.8, "200 eV": 25.1, "500 eV": 14.8, "1000 eV": 8.99}, "its_peak": {"eV": 74, "Å²": 32.7}, "BEB_rate_coefficient_for_Maxwellian_electrons_m³_per_s": {"kT = 2 eV": {"value": 5.1e-16, "with_the_methods'_highest_and_lowest_ionisation_energies": [5.1e-16, 6e-16]}, "kT = 3 eV": {"value": 4.9e-15, "with_the_methods'_highest_and_lowest_ionisation_energies": [4.9e-15, 5.2e-15]}, "kT = 5 eV": {"value": 3.7e-14, "with_the_methods'_highest_and_lowest_ionisation_energies": [3.7e-14, 3.8e-14]}, "kT = 10 eV": {"value": 2.1e-13, "with_the_methods'_highest_and_lowest_ionisation_energies": [2.1e-13, 2.1e-13]}}, "on_G₀W₀'s_levels": {"G₀W₀_levels_[binding_eV,kinetic_eV,electrons,make-up]": [[9.4, 42.1, 2, "54% N 2p, 31% C 2p"], [10.7, 36.6, 2, "48% C 2p"], [11.1, 30.3, 4, "66% C 2p"], [11.6, 26.0, 4, "98% Cl 3p"], [11.8, 28.4, 2, "73% Cl 3p"], [11.8, 31.2, 2, "40% C 2p"], [12.1, 25.1, 2, "79% Cl 3p"], [12.2, 34.5, 2, "38% C 2p, 31% N 2p"], [12.9, 30.7, 2, "25% N 2p, 25% C 2p"], [13.0, 27.9, 2, "71% Cl 3p"], [13.8, 27.0, 8, "58% C 2p, 38% H 1s"], [14.1, 26.2, 4, "54% C 2p, 32% H 1s"], [14.5, 24.7, 8, "56% C 2p, 32% H 1s"], [14.8, 23.9, 4, "50% C 2p, 26% H 1s"], [15.1, 23.0, 2, "52% C 2p"], [16.0, 26.6, 2, "25% N 2p"], [16.8, 26.9, 2, "34% N 2p, 29% C 2p"], [22.2, 33.8, 8, "51% C 2s, 37% H 1s"], [22.8, 40.3, 2, "45% C 2s, 31% H 1s"], [23.2, 29.2, 2, "47% C 2s, 31% H 1s"], [24.3, 99.7, 2, "66% Cl 3s, 22% Ga 3d"], [24.7, 117.1, 2, "32% Cl 3s, 25% Ga 3d"], [25.3, 133.0, 2, "32% Cl 3s, 31% Ga 3d"], [27.3, 267.9, 4, "77% Ga 3d"], [27.4, 232.0, 2, "64% Ga 3d, 20% N 2s"], [27.4, 352.8, 4, "100% Ga 3d"], [106.6, 165.5, 6, "100% Ga 3p", "DFT's"], [157.5, 87.8, 2, "99% Ga 3s", "DFT's"], [279.1, 435.5, 12, "99% C 1s", "DFT's"], [391.4, 601.4, 2, "100% N 1s", "DFT's"]], "BEB_cross_section_Å²": {"10 eV": 0.0768, "12 eV": 0.804, "15 eV": 4.69, "20 eV": 13.7, "30 eV": 25.8, "50 eV": 35.1, "70 eV": 36.8, "100 eV": 35.4, "200 eV": 27.8, "500 eV": 16.3, "1000 eV": 9.91}, "its_peak": {"eV": 70, "Å²": 36.8}, "BEB_rate_coefficient_for_Maxwellian_electrons_m³_per_s": {"kT = 2 eV": 7.1e-16, "kT = 3 eV": 6.6e-15, "kT = 5 eV": 4.7e-14, "kT = 10 eV": 2.6e-13}, "agreement": "Its first level, at 9.39 eV, is 4% above ωB97M-V's vertical ionisation energy. Its peak is 12% above that on Hartree–Fock's levels, and its rate at kT = 3 eV is 35% above theirs."}, "in_ωB97M-V": {"dipole_moment_D": 2.87, "mean_polarisability_Å³": 26.9}, "atoms_in_ωB97X-D3(BJ)_Å": "Ga 0.000 0.000 0.000; Cl 0.774 1.938 0.431; Cl -1.955 -0.374 0.759; C 3.346 -2.891 -0.506; Si 1.574 -2.550 -0.021; C 0.548 -4.095 -0.240; C 1.489 -2.001 1.774; N 0.937 -1.232 -0.945; Si 1.097 -0.898 -2.636; C -0.263 0.332 -3.042; C 2.754 -0.130 -3.026; C 0.871 -2.462 -3.633; H 3.423 -3.185 -1.565; H 3.976 -2.001 -0.354; H 3.763 -3.714 0.097; H 0.563 -4.437 -1.286; H -0.500 -3.904 0.038; H 0.926 -4.917 0.390; H 1.893 -2.774 2.446; H 0.450 -1.819 2.099; H 2.077 -1.082 1.943; H -0.249 0.604 -4.109; H -1.261 -0.084 -2.820; H -0.144 1.277 -2.482; H 3.579 -0.819 -2.785; H 2.832 0.131 -4.094; H 2.899 0.789 -2.437; H 0.946 -2.249 -4.712; H -0.114 -2.916 -3.441; H 1.643 -3.209 -3.389", "run_times": ["ωB97X-D3(BJ) relaxations of a neutral species, with its vibrations, and its single points in four functionals and with spin–orbit coupling, and its ions at that structure, its Hartree–Fock orbitals and its dipole in small fields, in PySCF (30 atoms): 2,436 s on 16 vCPUs (AMD EPYC).", "ωB97X-D3(BJ) single points of a neutral and its cation, with the neutral's Hartree–Fock orbitals and G0W0 levels, in PySCF (30 atoms): 866 s on 16 vCPUs (AMD EPYC)."]}